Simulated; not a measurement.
{"formula": "Rb3RhCl7", "space_group": "P4/mbm", "property": "relaxed structure and formation energy", "method": {"name": "r²SCAN+rVV10", "program": "dft"}, "notes": ["A learned potential took the relaxation's first steps, and DFT finished it. No distortion of lower symmetry was looked for, except any that an order of spins or orbitals brings, so the crystal may be unstable against one.", "The hull is built from a list of measured and predicted phases of these elements, in the same method. Most of those were relaxed by a learned potential and then loosely by DFT, which in a few left the potential's cell as it was.", "In our tests the cohesive energies of 22 transition metals missed by 0.4 eV per atom on average, and a compound carries its elements' errors in proportion.", "A label such as Rb1 counts that element's sites, in the structure's order.", "The formation energy is relative to bcc Rb, fcc Rh and Cl₂ molecules.", "Our list of phases has no other structure of this formula, so none was compared.", "Its gap is called direct or indirect in the zone of the magnetic cell, which is twice as large as the crystal's primitive cell and folds its bands.", "Without a U, the gap in r²SCAN+rVV10 of a compound with moments on an open d shell can be several times too narrow.", "The calculation leaves out spin–orbit coupling, which is strong on Rh, and can change or remove the moments, and with them the order and any gap.", "r²SCAN+rVV10 can choose the wrong magnetic order, or give one to a crystal that really has none."], "values": {"formation_energy_eV_per_atom": -1.626, "energy_above_hull_meV_per_atom": 44, "cohesive_energy_eV_per_atom": 3.22, "band_gap_eV": 0.14, "gap_is_direct": true, "least_direct_gap_eV": 0.14, "density_g_per_cm3": 3.23, "volume_Å3_per_atom": 28.37, "magnetic_order": "antiferromagnetic", "kind_of_order_is_decided_in_this_method": true, "net_moment_μB_per_formula_unit": 0.0, "dimensions_of_bonding": 3, "is_polar": false, "nearest_neighbours_Å": {"Rh–Cl": 2.3, "Rb–Cl": 3.27}, "neighbours": {"Rb1": "6 Cl (2 at 3.38 and 4 at 3.56 Å) [RbCl₆ octahedron; 8 more Cl at 4.17 Å]", "Rb2": "10 Cl (2 at 3.27, 6 at 3.38 and 2 at 3.54 Å)", "Rh": "6 Cl (4 at 2.30 and 2 at 2.34 Å) [RhCl₆ octahedron]", "Cl1": "6 Rb (2 at 3.38 and 4 at 3.54 Å)", "Cl2": "1 Rh at 2.34 Å and 4 Rb (2 at 3.38 and 2 at 3.56 Å)", "Cl3": "1 Rh at 2.30 Å and 3 Rb (1 at 3.27 and 2 at 3.38 Å)"}, "lowest_mixture_of_other_formulas": [{"formula": "Rb2RhCl6", "space_group": "Fm-3m", "share_of_atoms": 0.818, "formation_energy_eV_per_atom": -1.533, "structure_is_from": "Alexandria"}, {"formula": "RbCl", "space_group": "Pm-3m", "share_of_atoms": 0.182, "formation_energy_eV_per_atom": -2.282, "structure_is_from": "the Materials Project"}], "energy_above_that_mixture_meV_per_atom": 44}, "structure": {"cell": {"a": 9.612, "c": 6.754}, "sites": [["Rb", "2a", 0, 0, 0], ["Rb", "4h", 0.1772, 0.6772, 0.5], ["Rh", "2d", 0, 0.5, 0], ["Cl", "2b", 0, 0, 0.5], ["Cl", "4g", 0.1723, 0.6723, 0], ["Cl", "8k", 0.3809, 0.8809, 0.2427]], "relaxed_in": "r²SCAN+rVV10", "before_relaxation": {"source": "a calculated one from the Alexandria database", "space_group": "P4/mbm", "cell": {"a": 9.896, "c": 6.958}, "sites": [["Rb", "2a", 0, 0, 0], ["Rb", "4h", 0.1764, 0.6764, 0.5], ["Rh", "2d", 0, 0.5, 0], ["Cl", "2b", 0, 0, 0.5], ["Cl", "4g", 0.1681, 0.6681, 0], ["Cl", "8k", 0.3828, 0.8828, 0.2396]]}}, "notes_on_the_results": {"notes": ["The RbCl in the mixture lies 5 meV per atom below its usual form, which is in space group Fm-3m (COD 9009736)."], "on_the_method": {"known_error": "On compounds with a large volume per atom in our tests, it missed measured formation enthalpies by 0.06 eV per atom and volumes by 1.7% on average. Its competing phases and elements may have used any of our builds. Put on one zero, their energies agreed within 0.13 meV per atom in nine of ten, but about one magnetic run in fifty ended in another state."}}, "run_times": {"relaxation_and_ground_state": ["The learned potential PET-MAD, first guess at the structure, which DFT may not use (22 atoms): 16 s on 4 vCPUs (AMD EPYC).", "r²SCAN+rVV10 single point, 2 runs (22 atoms): 20 s (54 k-points, light settings) and 45 s (16 k-points, spin-polarised) on 4 vCPUs (Intel Xeon).", "r²SCAN+rVV10 single point, 11 runs (spin-polarised): from 11 s (22 atoms, 48 k-points, light settings) to 34 s (22 atoms, 144 k-points) on 16 vCPUs (Intel Xeon), summing to 3.6 min.", "r²SCAN+rVV10 relaxation (22 atoms, 72 k-points, spin-polarised, 5 steps): 52 s on 16 vCPUs (Intel Xeon).", "r²SCAN+rVV10 single point with band energies, 4 runs (44 atoms, 72 k-points, spin-polarised): from 40 s (bands at 6 k-points) to 67 s (bands at 29 k-points) on 16 vCPUs (Intel Xeon), summing to 3.5 min.", "Together these used 2.2 vCPU-hours."]}}